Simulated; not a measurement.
{"title": "On Ru(0001) with an adatom, one Ru atom takes 1 hfac", "sort": "ligands on a metal's adatom", "process": "A model of a step in thermal atomic layer etching. Materials and reagents are varied systematically, so this pair needn't be a known or workable etch.", "surface": "Ru(0001) with an adatom. The reacting atom is the added Ru. It starts with 3 Ru as neighbours.", "notation": "Each energy is that of its equation's right side less the left, so it's negative where energy is released. What isn't in square brackets is a gas. hfac is hexafluoroacetylacetonate.", "series": [{"series": "On metals with an adatom, a metal atom takes 1 hfac", "what_changes": "the surface", "here": "Ru(0001) with an adatom"}, {"series": "On Ru(0001) with an adatom, one Ru atom takes 1 of an anionic ligand", "what_changes": "the ligand", "here": "hfac"}, {"series": "On Ru(0001) with an adatom, one Ru atom takes one hfac after another", "what_changes": "their number", "here": 1}], "method": {"slab": "The slab was cut from the crystal at r²SCAN+rVV10's lattice, with 3 atomic layers, of which the lowest is held at the bulk's places. One further atom sits where the crystal would go on. For this record DFT relaxed all but the 25 held atoms of the slab's 76 (Ru₇₆), in a periodic cell of 13.49 by 13.49 Å at 60° (1.57 nm²) that is 25 Å high.", "dft": "Plane-wave PAW DFT in our DFT code, with a cutoff of 570 eV (around which the plane waves fade out), a 3×3 mesh of k-points centred on Γ, Gaussian smearing of 0.1 eV and a dipole correction. Each gas is one molecule in a box, at the same cutoff. Structures were converged on r²SCAN+rVV10's own forces, to 0.03 eV/Å unless a doubt says otherwise, by our optimiser, in which a learned potential only chooses the next point. Each energy is then a single point with a search for lower electronic states, magnetic ones included. The values in rev-vdW-DF2 and RPBE are such single points on r²SCAN+rVV10's structures, and not those methods' own minima or saddles. RPBE has no dispersion term, so can put a state that dispersion binds, as it does a large adsorbed molecule, far too high.", "search": "Each changed surface was searched with the potential PET-MAD-S 1.6, learned from r²SCAN without spin, with D3(BJ) added, in 144 relaxations from random starts, short hot dynamics and ligands placed anew. The lowest forms were then annealed and ranked again by a second learned potential, for further starts. Only forms in which every ligand is whole and bonded to the reacting atom, and no other metal atom has moved by over 1.6 Å, were counted. Each ligand also had to be no more than 0.3 Å further from the adatom than from the terrace. Molecules' shapes and spins were searched with the learned potential OrbMol-v2. DFT relaxed the lowest one or few of each, and its own lowest is given. A lower form may exist.", "crystal": "The bulk crystal is Ru in the space group P6_3/mmc, relaxed in r²SCAN+rVV10, with a 20×20×11 mesh of k-points."}, "known_errors": ["This sort of step hasn't been checked against measurements on surfaces.", "A search with twice the effort and another seed led DFT to a form of one of the changed surfaces over 0.1 eV lower in 11 of 46 repeated cases (by up to 1.33 eV). Those repeats were made without any deeper search. On halides, slabs with 1.5 to 2.1 times the atoms changed 12 cases' energies by 0.076 eV on average (2.1% of their mean size), and by at most 0.22. VASP, on the same structures and where it found the same total moments, changed 26 cases' energies by 0.035 eV on average (1.3% of their mean size), and by at most 0.18. A finer k-mesh changed 24 cases' energies by 0.007 eV on average (0.2% of their mean size), and by at most 0.08.", "Molecules and crystals passed our check of the changes between like cases, against measured or tabulated enthalpies, which include the vibrations that these energies lack. r²SCAN+rVV10's mean errors, with their shares of the enthalpies' mean size, were 0.17 eV (5%) for 19 sublimations of halides, 0.10 eV (9%) for 13 gaseous dimers and adducts, 0.31 eV (33%) for 9 gas reactions that each exchange two to four F for Cl (half of it from InF₃ alone) and 0.33 eV (35%) for 4 reactions that form gaseous acetylacetonates. In the first two groups its values mostly lie above the enthalpies. On r²SCAN+rVV10's structures the four shares were 4, 8, 50 and 52% in HSE06-D3(BJ); 11, 10, 39 and 46% in rev-vdW-DF2; 43, 42, 41 and 53% in RPBE; 4, 5, 35 and 24% in ωB97M-V.", "Energies are electronic ones, extrapolated to no smearing, with no zero-point, thermal or entropy terms and no spin–orbit coupling. They hold for this slab and coverage, and the slab's size wasn't varied for this case.", "These are differences between minima. No barrier was calculated, nor any decomposition of the ligands, and each gas is the one written molecule, though some would condense or form larger ones."], "doubts": ["Some of these results are doubtful; see the notes after them."], "values": [{"quantity": "energy to take up the last ligand from its acid", "definition": "[the starting surface] + Hhfac → [the surface with 1 hfac on its Ru atom] + 0.5 H₂", "eV": {"r²SCAN+rVV10": -2.18, "rev-vdW-DF2": -1.68}}, {"quantity": "energy for the atom to leave with its ligands", "definition": "[the surface with 1 hfac on its Ru atom] → [the surface without its Ru atom] + Ru(hfac)", "eV": {"r²SCAN+rVV10": 5.3, "rev-vdW-DF2": 4.86}}, {"quantity": "energy of the whole removal from this site", "definition": "[the starting surface] + Hhfac → [the surface without its Ru atom] + Ru(hfac) + 0.5 H₂", "eV": {"r²SCAN+rVV10": 3.12, "rev-vdW-DF2": 3.18, "RPBE": 2.66}, "agreement": "The 2 methods with dispersion agree on the sign, and span 0.06 eV, or 2% of r²SCAN+rVV10's value. RPBE, without dispersion, has the same sign as r²SCAN+rVV10."}, {"quantity": "energy of the whole removal from the bulk crystal", "definition": "[one Ru atom's share of the bulk crystal] + Hhfac → Ru(hfac) + 0.5 H₂", "eV": {"r²SCAN+rVV10": 4.85, "rev-vdW-DF2": 4.91, "RPBE": 4.25}, "agreement": "The 2 methods with dispersion agree on the sign, and span 0.06 eV, or 1% of r²SCAN+rVV10's value. RPBE, without dispersion, has the same sign as r²SCAN+rVV10."}], "notes": ["In the surface with 1 hfac on its Ru atom one hfac has a Bader charge of -1.5, so the surface has reduced it, and it's no longer a plain singly charged anion.", "For Ru(hfac), a form whose total moment is 2 μB larger lies only 0.20 eV higher in r²SCAN+rVV10. The other methods didn't calculate it.", "In rev-vdW-DF2 the atoms' moments differ much from r²SCAN+rVV10's in the starting surface.", "In RPBE the atoms' moments differ much from r²SCAN+rVV10's in the starting surface."], "states": {"about": "All of these are r²SCAN+rVV10's, unless a key names another method. An atom's number is its place in the cell, and a bonded neighbour is any atom within about 1.3 times the sum of the covalent radii. Atoms' moments are Hirshfeld's. Where a molecule has no bound empty level, its LUMO is a state of its box. A d band's centre is taken from 10 eV below the Fermi level to 5 eV above. The dipole is the whole cell's, and is positive where its positive end is on top. Numbers differ from state to state. Positions are those of the reacting atom, its ligands and their bonded neighbours, or of the atoms around a vacancy, with the vacuum along +z.", "each": [{"state": "the starting surface", "formula": "Ru₇₆", "bonded_neighbours_Å": {"Ru76": "Ru69 2.41, Ru64 2.41, Ru68 2.41"}, "bonds_that_tie_it_to_the_surface_Å": {"Ru76": [2.41, 2.41, 2.41]}, "bader_charges_e": {"Ru76": 0.0}, "moments_muB": {"cell": 2.05, "Ru76": 1.57}, "work_function_eV": 4.77, "d_band_centres_from_the_fermi_level_eV": {"Ru76": -1.47}, "dipole_e_Å": 0.26, "positions_Å": "Ru64 10.79 4.57 10.15; Ru68 9.35 7.06 10.15; Ru69 12.23 7.06 10.15; Ru76 10.79 6.23 11.90"}, {"state": "the surface with 1 hfac on its Ru atom", "formula": "Ru₇₆C₅HO₂F₆", "other_starts_relaxed_by_dft_lie_higher_by_eV": [0.0, 0.07, 0.28, 0.28, 0.35], "bonded_neighbours_Å": {"Ru76": "O89 1.92, Ru68 2.25, Ru69 2.40, Ru64 2.66"}, "bonds_that_tie_it_to_the_surface_Å": {"Ru76": [2.25, 2.4, 2.66]}, "ligands'_bonds_to_metal_atoms_Å": ["hfac: O77–Ru60 2.24, O77–Ru64 2.26, C78–Ru59 2.11, C84–Ru63 2.22, O89–Ru76 1.92"], "rise_from_its_starting_place_Å": -0.02, "bader_charges_e": {"Ru76": 0.35, "O77": -1.05, "O89": -1.05, "sum over the ligands": -1.49}, "work_function_eV": 5.11, "d_band_centres_from_the_fermi_level_eV": {"Ru76": -1.55}, "dipole_e_Å": -0.01, "positions_Å": "Ru59 9.43 2.30 10.07; Ru60 12.12 2.39 10.12; Ru63 8.11 4.68 10.19; Ru64 10.84 4.61 10.16; Ru68 9.29 7.12 10.11; Ru69 12.26 7.05 10.17; Ru76 10.61 6.63 11.87; O77 11.09 3.23 11.93; C78 9.91 2.56 12.12; C79 10.03 1.36 13.02; F80 10.97 0.47 12.58; F81 8.88 0.67 13.13; F82 10.42 1.70 14.25; C83 8.64 3.26 12.18; C84 8.49 4.69 12.37; C85 7.25 5.13 13.14; F86 6.13 4.45 12.79; F87 7.41 4.94 14.46; F88 6.99 6.44 12.97; O89 9.56 5.37 12.88; H90 7.79 2.65 12.50"}, {"state": "Hhfac", "formula": "C₅H₂O₂F₆", "bonded_neighbours_Å": {"H1": "O14 1.01"}, "bader_charges_e": {"H1": 0.65, "O14": -1.16}}, {"state": "H₂", "formula": "H₂", "bonded_neighbours_Å": {"H1": "H2 0.74"}, "bader_charges_e": {"H1": 0.0, "H2": 0.0}}, {"state": "the surface without its Ru atom", "formula": "Ru₇₅", "work_function_eV": 5.07, "dipole_e_Å": 0.0}, {"state": "Ru(hfac)", "formula": "RuC₅HO₂F₆", "other_starts_relaxed_by_dft_lie_higher_by_eV": [0.2, 0.2], "bonded_neighbours_Å": {"Ru1": "O2 1.91, O14 1.91"}, "bader_charges_e": {"Ru1": 0.81, "O2": -1.09, "O14": -1.09}, "moments_muB": {"molecule": 1.0, "Ru1": 1.12}, "homo_lumo_gap_eV": {"r²SCAN+rVV10": 1.51}, "positions_Å": "Ru1 11.50 8.37 10.62; O2 9.81 8.47 11.50; C3 8.73 8.27 10.82; C4 7.49 8.39 11.68; F5 6.36 8.19 10.97; F6 7.51 7.50 12.68; F7 7.40 9.61 12.23; C8 8.63 7.98 9.47; C9 9.70 7.85 8.58; C10 9.44 7.53 7.11; F11 10.05 6.38 6.76; F12 9.94 8.50 6.32; F13 8.14 7.41 6.84; O14 10.95 7.97 8.84; H15 7.64 7.85 9.06"}]}, "notes_on_the_results": {"doubts": ["The program warned of the electronic state or energy of the surface with 1 hfac on its Ru atom (unconfirmed state)."]}, "run_times": ["r²SCAN+rVV10 relaxation in our DFT code, with the learned potential PET-MAD choosing the steps, 7 runs (76 to 90 atoms): 628 to 2,792 s each on 32 vCPUs (AMD EPYC).", "r²SCAN+rVV10 single point in our DFT code, with a search for lower electronic states, 7 runs (76 to 90 atoms): 625 to 2,373 s each on 32 vCPUs (AMD EPYC).", "rev-vdW-DF2 single point in our DFT code, with a search for lower electronic states (76 atoms): 270 s on 32 vCPUs (AMD EPYC).", "RPBE single point in our DFT code, with a search for lower electronic states (76 atoms): 282 s on 32 vCPUs (AMD EPYC).", "search for low forms with the learned potential PET-MAD and D3(BJ), 2 runs (75 to 90 atoms): 1,035 to 1,514 s each on 16 vCPUs (AMD EPYC).", "anneals by molecular dynamics, and relaxations with a learned potential, and not DFT, 2 runs (75 to 90 atoms): 118 to 162 s each on one shared H100.", "rev-vdW-DF2 single point in our DFT code, with a search for lower electronic states, 2 runs (75 to 90 atoms): 595 to 1,026 s each on 16 vCPUs (AMD EPYC).", "RPBE single point in our DFT code, with a search for lower electronic states, 2 runs (75 to 90 atoms): 503 to 930 s each on 16 vCPUs (AMD EPYC).", "search for a molecule's low forms with the learned potential OrbMol-v2, 3 runs (2 to 15 atoms): 16 to 269 s each on 8 vCPUs (AMD EPYC, Intel Xeon).", "r²SCAN+rVV10 relaxation of a molecule in our DFT code, with the learned potential OrbMol-v2 choosing the steps, 5 runs (2 to 15 atoms): 10 to 1,089 s each on 16 vCPUs (AMD EPYC).", "r²SCAN+rVV10 single point of a molecule in our DFT code, with a search for lower electronic states, 4 runs (15 atoms): 29 to 125 s each on 16 vCPUs (AMD EPYC).", "rev-vdW-DF2 single point of a molecule in our DFT code, with a search for lower electronic states, 2 runs (15 atoms): 20 to 48 s each on 16 vCPUs (AMD EPYC).", "RPBE single point of a molecule in our DFT code, with a search for lower electronic states, 2 runs (15 atoms): 13 to 35 s each on 16 vCPUs (AMD EPYC).", "r²SCAN+rVV10 single point of a molecule in our DFT code, with a search for lower electronic states (2 atoms): 37 s on 8 vCPUs (AMD EPYC).", "rev-vdW-DF2 single point of a molecule in our DFT code, with a search for lower electronic states (2 atoms): 16 s on 8 vCPUs (AMD EPYC).", "RPBE single point of a molecule in our DFT code, with a search for lower electronic states (2 atoms): 8 s on 8 vCPUs (AMD EPYC).", "r²SCAN+rVV10 relaxation in our DFT code, with the learned potential PET-MAD choosing the steps (75 atoms): 186 s on 16 vCPUs (AMD EPYC).", "r²SCAN+rVV10 single point in our DFT code, with a search for lower electronic states (75 atoms): 2,138 s on 16 vCPUs (AMD EPYC).", "r²SCAN+rVV10 single point of the bulk crystal in our DFT code, with a search for lower electronic states (2 atoms): 7 s on 16 vCPUs (AMD EPYC).", "rev-vdW-DF2 single point of the bulk crystal in our DFT code, with a search for lower electronic states (2 atoms): 6 s on 16 vCPUs (AMD EPYC).", "RPBE single point of the bulk crystal in our DFT code, with a search for lower electronic states (2 atoms): 5 s on 16 vCPUs (AMD EPYC)."]}